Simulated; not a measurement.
{"material": "A free film of α-PbO₂-type (Pbcn) TiO2 with (100) faces, 6 layers of cations thick, at its crystal's own lattice, with 1 × (HF taken up) on each face of the cell", "series": ["A free film of α-PbO₂-type (Pbcn) TiO2 with (100) faces, 6 layers of cations thick, at its crystal's own lattice, with both faces ended alike. What changes is the ending.", "A free film of a compound in the phase α-PbO₂-type (Pbcn) with (100) faces, 6 layers of cations thick, at its crystal's own lattice, with 1 × (HF taken up) on each face of the cell. What changes is the compound."], "method": "Plane-wave PAW DFT in VASP 6.6.1, with static nuclei and a 600 eV cutoff, on a neutral periodic film of Ti12O24F2H2 with 14 Å of vacuum and a dipole correction. It was cut from the crystal's r²SCAN+rVV10 structure (indexed on a cell of 4.535, 5.497 and 4.885 Å at 90.0°, 90.0° and 90.0°), with a face of 4.885 × 5.497 Å at 90.0°. Energies are on a 2×2 k-mesh that is shifted off Γ. Levels are on a 4×2 one with Γ, which can miss a band's edge, and so are HSE06's energies, as differences from r²SCAN+rVV10's. One-shot HSE06 is HSE06's energy and levels on r²SCAN+rVV10's orbitals, without self-consistency. There is no vibrational energy, substrate or electrode. The learned potential PET-MAD, with an electrostatic term of ours, relaxed 580 arrangements of a face on 2 cuts of the crystal, with the inside held, and then 62 whole films. With its steps, r²SCAN+rVV10 relaxed 4 structures, and this is the lowest that keeps the phase. The others ended +0.16, +0.66 and +0.78 eV from it. No larger cell was searched, and no other phase unless the film fell into it. Every atom was free, with no symmetry. The other functionals' values are single points on that structure and on its crystal's. By our own marks, a film keeps its phase if at most a twentieth of its middle layers' bonds break, as few are new, and as vectors they lie within 0.35 Å of the crystal's on average. A bond that moves by over 1.2 Å counts as broken.", "known_errors": ["We have no measured energy for this sort of ending.", "The crystals' ionisation energies in HSE06, one-shot or self-consistent, against 9 from photoemission on oxides and GaN: 7% off on average (our mark is 10%), and 3 are too large in size; the changes between them are 71% off (mark 50%), and 24 of 27 go the right way. This missed our marks.", "A search with twice the effort, from another seed, found a lower form, by over 0.02 J/m², in 3 of 34 films with an ending or moved ions that keep their phase. The largest gain was 0.09 J/m², or 8% of their mean surface energy.", "The records give the forms so found, but a film with no such start may have missed as much.", "With hydrogen on the faces, the levels depend on which of several nearly tied arrangements is lowest. In 33 of our first 94 watered films with several forms, those within 0.1 eV of each other differed by over 0.5 eV in the vacuum's step, and by up to 1.9 eV, or 30% of an ionisation energy.", "In PBEsol, Quantum ESPRESSO's energies for each area differ from VASP's by 1.1% on average, in 82 of our bare films.", "On average over the 83 of our bare TiO2 films that had both, one-shot HSE06 differs from self-consistent HSE06 by 1.2% in the energy for each area, -0.04 eV (-0.4%) in the ionisation energy and +0.40 eV (+10.1%) in the gap.", "All these functionals put the anatase, brookite and α-PbO₂-type crystals under rutile, but calorimetry has the first two 27 and 7 meV per cation over it (Ranade et al., 2002), so comparisons of TiO2's phases are biased against rutile."], "doubts": ["It was cut through a plane of cations, which left at least one face grooved or stepped, with its outer plane only partly filled. Its layers here are equal groups of cations in order of their heights as cut, and one may span two planes."], "thickness_at_the_crystal's_density_nm": 1.36, "r²SCAN+rVV10_phase": "Of the 42 bonds that its middle has as cut, it has broken 0, and it has made 0 new. As vectors they lie 0.01 Å from the crystal's. The coordination there is 5.6. So it keeps its phase.", "energies": {"about": "The film's energy over that of its crystal and the gases, for the area of its two faces, so it's their mean. The cell takes up 2 HF, as free molecules at 0 K.", "surface_energy_J_per_m2": {"r²SCAN+rVV10": 0.274, "r²SCAN": 0.084, "PBEsol": 0.036, "LDA": 0.112, "one-shot HSE06": -0.025, "spread_as_percent_of_the_main_value": 109}, "the_compound's_usual_phase": "rutile (P4₂/mnm)", "the_film's_energy_over_that_phase's_crystal_and_the_gases_meV_per_cation": {"r²SCAN+rVV10": 49.9, "r²SCAN": 4.1, "PBEsol": -12.9, "LDA": 3.0, "one-shot HSE06": -15.7}, "its_own_crystal's_part_of_that_meV_per_cation": {"r²SCAN+rVV10": -26.6, "r²SCAN": -19.5, "PBEsol": -23.0, "LDA": -28.2, "one-shot HSE06": -8.7}, "coverage": "3.72 × (HF taken up) per nm²", "energy_of_the_change_from_the_bare_film_eV": {"for": "each (HF taken up)", "r²SCAN+rVV10": -2.432, "r²SCAN": -2.336, "PBEsol": -2.117, "LDA": -2.346, "one-shot HSE06": -2.191, "methods_agree_on_the_sign": "yes"}}, "r²SCAN+rVV10_stress": {"about": "The film's stress beyond its crystal's, as the mean of its two faces. It's positive where a face would shrink, and x is along the cell's first axis.", "surface_stress_N_per_m": {"xx": -1.8, "yy": -1.94, "xy": -0.22}}, "levels_eV": {"the_top's_vacuum_over_the_bottom's": {"r²SCAN+rVV10": 0.0, "r²SCAN": 0.0, "PBEsol": 0.0, "LDA": 0.0}, "about_the_edges": "Against the vacuum beside each face. The film's own edges are its last filled and first empty levels, wherever in the film they lie. The crystal's edges are those of the bulk, placed by the mean potential at the middle layers' cations, so they leave out surface states and confinement.", "the_film's_own_edges": {"r²SCAN+rVV10": {"top": {"ionisation_energy": 8.72, "electron_affinity": 5.51}, "bottom": {"ionisation_energy": 8.72, "electron_affinity": 5.51}, "gap": 3.21}, "one-shot HSE06": {"top": {"ionisation_energy": 9.43, "electron_affinity": 4.63}, "bottom": {"ionisation_energy": 9.43, "electron_affinity": 4.63}, "gap": 4.8}}, "the_crystal's_edges": {"r²SCAN+rVV10": {"top": {"ionisation_energy": 8.66, "electron_affinity": 5.61}, "bottom": {"ionisation_energy": 8.67, "electron_affinity": 5.61}, "gap": 3.05}, "one-shot HSE06": {"top": {"ionisation_energy": 9.33, "electron_affinity": 4.74}, "bottom": {"ionisation_energy": 9.33, "electron_affinity": 4.74}, "gap": 4.59}}, "change_in_the_crystal's_ionisation_energy_from_the_bare_film_as_the_faces'_mean": {"r²SCAN+rVV10": 0.49, "one-shot HSE06": 0.5, "methods_agree_on_the_sign": "yes"}}, "r²SCAN+rVV10_structure": {"about": "Coordinations are Hoppe's effective ones, with their weighted bond lengths. An anion's charge is Bader's, with its hydrogens'. A face's anions are those down to 1.2 Å under its outer layer of cations.", "space_group_within_0.05_A": "P-1", "its_cut_leaves_two_like_faces": true, "the_crystal": {"coordination": 5.6, "bond_A": 1.941, "bader_charge_e": 2.35, "anions": ["8 O on 3 cations at 1.97 Å, -1.18 e"]}, "layers_of_cations_from_the_top": {"coordination": [4.8, 5.5, 5.6, 5.6, 5.5, 4.8], "bond_A": [1.877, 1.935, 1.941, 1.941, 1.935, 1.877], "bader_charge_e": [2.32, 2.35, 2.35, 2.35, 2.35, 2.32]}, "each_face's_anions_and_any_foreign_ones_inside": {"top": ["1 F on 1 cation at 1.76 Å, -0.63 e", "2 O on 2 cations at 1.82 Å, -1.10 e", "1 O on 3 cations at 1.95 Å, -1.18 e", "1 OH on 2 cations at 2.00 Å, -0.60 e"], "bottom": ["1 F on 1 cation at 1.76 Å, -0.63 e", "2 O on 2 cations at 1.82 Å, -1.10 e", "1 O on 3 cations at 1.95 Å, -1.18 e", "1 OH on 2 cations at 2.00 Å, -0.60 e"]}, "cell_A": [[4.885, 0.0, 0.0], [0.0, 5.497, 0.0], [0.0, 0.0, 30.5]], "fractional_positions": {"F": "0.2327 0.8340 0.7707; 0.7674 0.1658 0.2293", "Ti": "0.2539 0.8537 0.7131; 0.7483 0.6749 0.6492; 0.2446 0.3243 0.6483; 0.2485 0.8247 0.5743; 0.7493 0.1735 0.5742; 0.7499 0.6751 0.5001; 0.2503 0.3246 0.4999; 0.2509 0.8261 0.4258; 0.7517 0.1750 0.4257; 0.7555 0.6753 0.3517; 0.2519 0.3247 0.3508; 0.7463 0.1460 0.2869", "O": "0.5964 0.8717 0.6916; 0.1036 0.1229 0.6906; 0.0782 0.6111 0.6830; 0.5765 0.3917 0.6828; 0.4186 0.6213 0.6148; 0.9172 0.3813 0.6146; 0.4210 0.1175 0.6088; 0.9217 0.8832 0.6087; 0.5815 0.8827 0.5403; 0.0815 0.1177 0.5403; 0.5807 0.3824 0.5341; 0.0807 0.6171 0.5341; 0.9195 0.3826 0.4659; 0.4194 0.6173 0.4659; 0.4186 0.1169 0.4597; 0.9187 0.8820 0.4597; 0.0784 0.1164 0.3913; 0.5792 0.8822 0.3912; 0.0830 0.6183 0.3854; 0.5816 0.3784 0.3852; 0.4237 0.6079 0.3172; 0.9219 0.3885 0.3170; 0.8965 0.8767 0.3094; 0.4038 0.1280 0.3084", "H": "0.6917 0.2535 0.6903; 0.3085 0.7461 0.3097"}}, "notes_on_the_results": {"doubts": ["It lies on another cut of the crystal than the one that breaks the fewest bonds, on which it ended higher or left its phase. Like films may lie on either cut, and a difference between them can be mainly due to that.", "The bare film that its change counts from lies on another cut of the crystal, so that change includes rearranging the film from one cut to the other."]}, "run_times": ["a crystal's r²SCAN+rVV10 relaxation in VASP, with steps from PET-MAD (12 atoms): 394 s on 16 vCPUs (AMD EPYC).", "a search of the faces with the learned potential PET-MAD, 6 runs (36 to 40 atoms): 113 to 235 s each on 16 vCPUs (AMD EPYC, Intel Xeon).", "a film's r²SCAN+rVV10 relaxation in VASP, with steps from PET-MAD, 5 runs (36 to 40 atoms): 973 to 1,790 s each on 16 vCPUs (AMD EPYC, Intel Xeon).", "relaxations with the learned potential PET-MAD, 2 runs (40 atoms): 17 to 27 s each on 8 vCPUs (AMD EPYC, Intel Xeon).", "a film's single points in VASP, in r²SCAN+rVV10, r²SCAN, PBEsol and the LDA, with Bader's charges by critic2, 2 runs (36 to 40 atoms): 654 to 712 s each on 16 vCPUs (AMD EPYC, Intel Xeon).", "a film's one-shot HSE06 single point in VASP, after one in r²SCAN+rVV10, 2 runs (36 to 40 atoms): 771 to 1,075 s each on 16 vCPUs (Intel Xeon).", "a crystal's single points in VASP, in r²SCAN+rVV10, r²SCAN, PBEsol and the LDA, with Bader's charges by critic2, 2 runs (6 to 12 atoms): 170 to 208 s each on 8 vCPUs (AMD EPYC).", "a crystal's one-shot HSE06 single point in VASP, after one in r²SCAN+rVV10, 2 runs (6 to 12 atoms): 259 to 351 s each on 8 vCPUs (AMD EPYC).", "a crystal's single points in VASP, in r²SCAN+rVV10, r²SCAN, PBEsol and the LDA, with Bader's charges by critic2 (12 atoms): 270 s on 16 vCPUs (AMD EPYC).", "a crystal's one-shot HSE06 single point in VASP, after one in r²SCAN+rVV10 (12 atoms): 201 s on 16 vCPUs (Intel Xeon).", "a crystal's r²SCAN+rVV10 relaxation in VASP, with steps from PET-MAD (6 atoms): 218 s on 8 vCPUs (AMD EPYC).", "a molecule's r²SCAN+rVV10 relaxation in VASP, and its single points in the other functionals (2 atoms): 496 s on 16 vCPUs (AMD EPYC)."]}